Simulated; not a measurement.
{"formula": "CeMgPd5P2", "space_group": "P4/mmm", "property": "electric field gradients and quadrupole couplings", "method": {"name": "r²SCAN", "program": "dft", "known_error": "These runs use the DFT code's usual PAW data, as the ground state did."}, "notes": ["The gradients are for atoms at rest. Vzz is the tensor's principal value of largest size. A coupling is the size of eQVzz/h, for the isotope's tabulated quadrupole moment Q (Stone, IAEA, INDC(NDS)-0833, 2021). A site's number counts its element's sites in the structure's order.", "Spin–orbit coupling is left out, which can move the gradients at and beside Ce. In our tests it moved some heavy elements' by next to nothing, and Bi's in Bi₂Se₃ by over half.", "The gradients are those of the magnetic state, whose order, uneven filling of the orbitals or slight distortion can give a site a gradient or an asymmetry that the structure's symmetry forbids. Where it makes a site's atoms differ, the largest is given. An NQR line leaves out the hyperfine field of that order, which would split it.", "The remaining notes are on the crystal's structure and ground state.", "r²SCAN leaves the 4f electron of trivalent Ce at the Fermi level, which can make an insulator a metal. A partly filled 4f shell has several states in r²SCAN, and a calculation can end in one that is up to 0.1 eV per atom above the lowest.", "r²SCAN can give a metal moments that are too large, or that the real one lacks, and can choose the wrong order."], "caution": "Some of these results are doubtful; see the notes after them.", "structure": {"cell": {"a": 4.118, "c": 8.608}, "sites": [["Ce", "1a", 0, 0, 0], ["Mg", "1b", 0, 0, 0.5], ["Pd", "1d", 0.5, 0.5, 0.5], ["Pd", "4i", 0, 0.5, 0.2778], ["P", "2h", 0.5, 0.5, 0.1322]], "relaxed_in": "r²SCAN", "starting_structure": "a guess, made by putting other elements into another crystal's structure, and relaxing or resizing it with learned potentials"}, "values": {"sites": {"Ce": {"Vzz_1e21_V_per_m2": null}, "Mg": {"Vzz_1e21_V_per_m2": 0.1, "asymmetry": 0.0, "Vzz_axis": "along c", "isotope": "25Mg", "quadrupole_coupling_size_MHz": 0.485, "highest_NQR_line_MHz": 0.145}, "Pd1": {"Vzz_1e21_V_per_m2": null}, "Pd2": {"Vzz_1e21_V_per_m2": null}, "P": {"Vzz_1e21_V_per_m2": 7.39, "asymmetry": 0.0}}}, "ground_state": {"method": "r²SCAN", "program": "dft", "energy_above_hull_meV_per_atom": 0, "magnetic_order": "ferromagnetic", "kind_of_order_is_decided_in_this_method": false}, "notes_on_the_results": {"notes": ["In 10²¹ V/m², Vzz comes out as −4.91 (asymmetry 0.00) at Ce. That isn't given as a value, since the f shell may be partly filled, and this calculation can't be relied on for which of its orbitals are filled.", "In 10²¹ V/m², Vzz comes out as −0.63 (asymmetry 0.00) at Pd1 and −4.02 (asymmetry 0.43) at Pd2. That isn't given as a value, since it's what is left of large parts that cancel, on which our codes have disagreed.", "At P, a coarser mesh of k-points may change the gradient by up to a quarter, or by 0.04 × 10²¹ V/m² where it is small.", "The remaining notes are on the crystal's structure and ground state.", "The magnetic order is undecided, since the lowest states are too close to rank with confidence.", "The magnetic order is in doubt, since the runs that ranked the orders may have filled the orbitals differently."]}, "run_times": {"this_property": ["r²SCAN single point with electric field gradients (9 atoms, 2,700 k-points, spin-polarised): 80 s on 16 vCPUs (Intel Xeon).", "r²SCAN single point with electric field gradients on a coarser k-mesh as a check (9 atoms, 1,210 k-points, spin-polarised): 2.4 min on 4 vCPUs (Intel Xeon).", "Together these used 31 vCPU-minutes."]}}